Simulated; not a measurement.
{"formula": "Na4Sn3S8", "space_group": "C2/c", "property": "relaxed structure and formation energy", "method": {"name": "r²SCAN", "program": "dft", "known_error": "On compounds other than oxides and halides in our tests, it missed measured formation enthalpies by 0.06 eV per atom and volumes by 1.6% on average. Its competing phases and elements may have used any of our builds. Put on one zero, their energies agreed within 0.13 meV per atom in nine of ten, but about one magnetic run in fifty ended in another state."}, "notes": ["A learned potential took the relaxation's first steps, and DFT finished it. No distortion of lower symmetry was looked for, except any that an order of spins or orbitals brings, so the crystal may be unstable against one.", "The values with spin–orbit coupling rest on a further run, with no atom moved. All the others leave it out.", "The hull is built from a list of measured and predicted phases of these elements, in the same method. Most of those were relaxed by a learned potential and then loosely by DFT, which in a few left the potential's cell as it was.", "A label such as Na1 counts that element's sites, in the structure's order.", "The formation energy is relative to bcc Na, grey Sn and orthorhombic S₈.", "Our list of phases has no other structure of this formula, so none was compared.", "The gap in r²SCAN is typically 20 to 30% too narrow, by our tests."], "values": {"formation_energy_eV_per_atom": -0.897, "energy_above_hull_meV_per_atom": 28, "cohesive_energy_eV_per_atom": 3.41, "band_gap_eV": 2.15, "gap_is_direct": false, "least_direct_gap_eV": 2.22, "density_g_per_cm3": 3.19, "volume_Å3_per_atom": 24.46, "magnetic_order": "none", "formation_energy_with_spin_orbit_eV_per_atom": -0.894, "band_gap_with_spin_orbit_eV": 2.16, "least_direct_gap_with_spin_orbit_eV": 2.23, "dimensions_of_bonding": 3, "is_polar": false, "nearest_neighbours_Å": {"Sn–S": 2.36, "Na–S": 2.75}, "neighbours": {"Na1": "5 S at 2.75 to 2.88 Å", "Na2": "6 S at 2.91 to 3.44 Å [1 more S at 3.77 Å]", "Sn1": "4 S (2 at 2.36 and 2 at 2.48 Å) [SnS₄ tetrahedron, angles 92 to 122°]", "Sn2": "5 S at 2.42 to 2.61 Å [SnS₅ trigonal bipyramid]", "S1": "2 Sn at 2.47 and 2.48 Å (107° apart) and 2 Na at 2.88 and 3.23 Å", "S2": "2 Sn at 2.42 and 2.59 Å and 2 Na at 2.83 and 2.97 Å", "S3": "1 Sn at 2.36 Å and 4 Na at 2.75 to 3.03 Å", "S4": "2 Sn at 2.43 and 2.61 Å and 3 Na (1 at 2.84, 1 at 2.91 and 1 at 3.44 Å)"}, "shortest_distances_of_other_pairs_Å": {"Sn–Sn": 3.62, "Na–Na": 3.75, "Na–Sn": 3.77}, "lowest_mixture_of_other_formulas": [{"formula": "Na2SnS3", "space_group": "C2/c", "share_of_atoms": 0.8, "formation_energy_eV_per_atom": -1.033, "structure_is_by_analogy": true}, {"formula": "SnS2", "space_group": "P-3m1", "share_of_atoms": 0.2, "formation_energy_eV_per_atom": -0.492, "structure_is_from": "the Materials Project"}], "energy_above_that_mixture_meV_per_atom": 28}, "measured": ["Measured: density 3.23 g/cm³ (monoclinic)."], "structure": {"cell": {"a": 11.438, "b": 7.233, "c": 17.814, "beta": 95.24}, "sites": [["Na", "8f", 0.1436, 0.1217, 0.1624], ["Na", "8f", 0.22, 0.1511, 0.3714], ["Sn", "4e", 0, 0.5885, 0.25], ["Sn", "8f", 0.1018, 0.332, 0.9679], ["S", "8f", 0.0261, 0.1737, 0.8503], ["S", "8f", 0.0165, 0.3488, 0.4266], ["S", "8f", 0.1805, 0.4292, 0.2524], ["S", "8f", 0.2044, 0.0267, 0.0164]], "relaxed_in": "r²SCAN", "before_relaxation": {"source": "a calculated one from the Materials Project", "space_group": "C2/c", "cell": {"a": 11.322, "b": 7.332, "c": 17.685, "beta": 94.83}, "sites": [["Na", "8f", 0.14, 0.1257, 0.1637], ["Na", "8f", 0.2352, 0.1653, 0.3746], ["Sn", "4e", 0, 0.5841, 0.25], ["Sn", "8f", 0.1012, 0.3321, 0.9678], ["S", "8f", 0.0189, 0.1804, 0.8505], ["S", "8f", 0.0199, 0.3487, 0.4265], ["S", "8f", 0.1833, 0.4303, 0.2523], ["S", "8f", 0.2029, 0.03, 0.0157]]}}, "notes_on_the_results": {"notes": ["Through its 5 S, Na1 shares edges with 3 Na and 1 Sn, and corners with 4 Na (Na–S–Na 93 to 164°) and 6 Sn. Through its 6 S, Na2 shares edges with 4 Na and 2 Sn, and corners with 4 Na (Na–S–Na 93 to 164°) and 6 Sn. Through its 4 S, Sn1 shares corners with 12 Na and 2 Sn (Sn–S–Sn 107°). Through its 5 S, Sn2 shares edges with 3 Na and 2 Sn, and corners with 6 Na and 1 Sn (Sn–S–Sn 107°).", "No moments survive from a start with parallel spins.", "The band gap is indirect, from the zone-boundary point k = (0.5, 0.5, −0.5) to Γ. The least direct gap lies at Γ. Here k is in the reciprocal axes of the conventional cell."]}, "run_times": {"relaxation_and_ground_state": ["r²SCAN single point, 2 runs (30 atoms): 13 s (16 k-points, spin-polarised) and 13 s (64 k-points) on 16 vCPUs.", "r²SCAN single point (30 atoms, 9 k-points): 10 s on 4 vCPUs (Intel Xeon 6975P-C).", "r²SCAN relaxation (30 atoms, 16 k-points, 8 steps): 13 s on 16 vCPUs (AMD EPYC).", "r²SCAN single point with band energies (30 atoms, 15 k-points, bands at 33 k-points): 3 s on one H100 GPU.", "r²SCAN single point with band energies (30 atoms, 15 k-points, bands at 35 k-points): 27 s on 4 vCPUs (Intel Xeon 6975P-C).", "r²SCAN+SOC single point with band energies (30 atoms, 9 k-points, bands at 10 k-points): 44 s on 4 vCPUs (Intel Xeon 6975P-C).", "Together these used 16 vCPU-minutes and 3 s of an H100."]}}